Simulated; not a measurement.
{"formula": "PrInO3", "space_group": "Pnma", "property": "point defect", "of": {"defect": "interstitial In"}, "method": {"name": "HSE06 supercell at one k-point, with the atoms held where r²SCAN left them after a search in PBEsol, and corrected for its size", "program": "VASP 6.6.1, with our DFT code for the band gap and the permittivities, and pydefect 0.10.1 for the correction", "known_error": "This sort of defect wasn't checked systematically, but donors' levels deeper than 0.1 eV were 0.3 eV from measured ones on average, and anion vacancies' 0.5 eV."}, "notes": ["Charges from +3 to +1 were calculated, in a supercell of 80 atoms whose images lie 11.4 Å apart. There, at one mean-value k-point, away from Γ, VASP relaxed eight defect structures with PBEsol, and then, with r²SCAN, the best at each charge that the defect held. A relaxation stops, often at its first step in the second functional, once it is predicted to gain under 4 meV more in the first or 8 meV in the second, and that gain is counted. One that runs out of steps may have up to 50 meV left. The size correction (after Kumagai and Oba) uses a static permittivity of 18 to 22 by axis.", "Only its likeliest places were calculated, so a lower one may have been missed. Only the nearest neighbours are listed, so longer bonds may be left out.", "The remaining notes are on the crystal's structure and ground state.", "Pr is calculated as trivalent, with its 4f electrons held in the core, so their moment and levels are left out. Its PAW file is pslibrary's, regenerated with an added f projector that was set by agreement with VASP.", "Pr's filled 4f level can really lie above the anions' bands, and narrow the gap greatly.", "The gap in r²SCAN is usually too narrow, unless a real 4f level lies inside it."], "caution": "Some of these results are doubtful; see the notes after them.", "structure": {"cell": {"a": 5.958, "b": 8.205, "c": 5.676}, "sites": [["Pr", "4c", 0.0606, 0.25, 0.4812], ["In", "4a", 0, 0, 0], ["O", "4c", 0.4526, 0.25, 0.6182], ["O", "8d", 0.1971, 0.5618, 0.6945]], "relaxed_in": "r²SCAN", "starting_structure": "a calculated one from the Materials Project"}, "values": {"host_band_gap_eV": 4.21, "stable_charges": null, "transition_levels": [{"charges": "+3/+1", "above_valence_band_eV": 2.86, "below_conduction_band_eV": 1.34}, {"charges": "+1/0", "above_valence_band_eV": null, "below_conduction_band_eV": null}]}, "ground_state": {"method": "r²SCAN", "program": "our DFT code", "energy_above_hull_meV_per_atom": 0, "magnetic_order_without_4f_moments": "none"}, "notes_on_the_results": {"notes": ["VASP then ran HSE06 on three of the defect's structures and on the perfect cell, with the atoms held. Those are the states that were stable in r²SCAN or might become so, and the hybrid hasn't tested any other charge. The valence-band top is the perfect cell's highest level, moved by r²SCAN's step from its k-point to the true top, and the gap of 4.2 eV is HSE06's by our DFT code. The 4f electrons of Pr are held in the core, so any band edge, level or trapping that they would bring is left out.", "The study in r²SCAN has these doubts. No charge more negative than +1 was calculated. The defect may rearrange again to take more carriers, so which of those are stable isn't known. The hybrid ran only on its structures, so a level beside a charge of 0 isn't settled here either.", "As the Fermi level rises through the gap, the defect's charge seems to go from +3 to +1, then 0. (+3/+1) lies 2.86 eV above the valence-band top and 1.34 eV below the conduction-band bottom. It takes more than one electron at once (negative U), and there the charge +2 lies 0.20 eV higher. (+1/0) is shallow: no supercell had that charge, and a hydrogen-like model with a calculated band mass of 0.41 free-electron masses binds it by roughly 0.014 eV. No negative state was found to be stable in the gap.", "Counting from the valence-band top, the study from r²SCAN's energies, in the same gap, has (+3/+1) at 2.98 eV; (+1/0) shallow, about 0.014 eV from the conduction-band bottom by a hydrogen-like model. Not all of that study's levels are settled.", "At a charge of +3, it has 5 O at 1.99 to 2.25 Å. At a charge of +1, it has 5 O at 2.09 to 2.54 Å, and one In atom has moved 0.9 Å away from it.", "No run was made at a charge of 0, so a deeper state there isn't ruled out. No run was made at a negative charge, since the search stops where PBEsol shows no level of the defect's own for more electrons, so such a state isn't ruled out. No search was made for a distortion that traps its electron on the host's atoms, and one so light is taken to stay free.", "HSE06 often makes so wide a gap too narrow, by a few tenths of an eV or, in the widest, by over 2 eV, so levels may lie further from one edge or both than is given, and one just inside the true gap may be missed.", "The remaining notes are on the crystal's structure and ground state.", "Learned potentials relaxed some other structures of this formula and put them higher, and DFT didn't calculate them, so one may still be lower."]}, "run_times": {"this_property": ["Our DFT code, r²SCAN single point (20 atoms, 36 k-points): 7 s on 4 vCPUs (AMD EPYC 9R45).", "Our DFT code, HSE06 single point with band energies (20 atoms, 24 k-points, bands at 2 k-points): 57 s on 16 vCPUs (AMD EPYC).", "Our DFT code, r²SCAN single point with band energies (20 atoms, 64 k-points, bands at 4 k-points): 18 s on 4 vCPUs (Intel Xeon 6975P-C).", "Our DFT code, r²SCAN DFPT Γ-point phonons, permittivity and Born charges with their ground state (20 atoms, 36 k-points, 144-point k-mesh for the field's response in a reduced basis): 27 min on 4 vCPUs (Intel Xeon 6975P-C).", "pydefect, finite-size charge corrections, 14 runs: 1 to 3 s each on 4 vCPUs, summing to 28 s.", "Its runs, timed or not, include those on the perfect crystal, and the semilocal search for the defect's structures."]}}